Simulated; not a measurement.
{"formula": "Mg5P8", "space_group": "C2/m", "property": "band gap under pressure", "method": {"name": "r²SCAN, from cells of slightly less and more volume with the shape and atoms relaxed, at 0 K", "program": "dft", "known_error": "In our tests of r²SCAN on nine mostly stiff crystals without moments, the gap's dE/d ln V was on average 1.0 eV from the measured one and its dE/dP 7 meV per GPa, though a soft crystal's error per GPa can be many times that."}, "caution": "Some of these results are doubtful; see the notes after them.", "structure": {"cell": {"a": 6.421, "b": 11.102, "c": 7.023, "beta": 107.72}, "sites": [["Mg", "2a", 0, 0, 0], ["Mg", "4g", 0, 0.331, 0], ["Mg", "4h", 0, 0.1666, 0.5], ["P", "4i", 0.2576, 0, 0.7447], ["P", "4i", 0.4461, 0, 0.3322], ["P", "8j", 0.2418, 0.3386, 0.7467]], "relaxed_in": "r²SCAN", "starting_structure": "a guess, made by putting other elements into another crystal's structure, and relaxing or resizing it with learned potentials"}, "values": {"gap_slope_with_pressure_meV_per_GPa": 8.7, "gap_slope_with_log_volume_eV": -0.58, "least_direct_gap_slope_with_log_volume_eV": -0.9, "hydrostatic_bulk_modulus_GPa": 66.8}, "ground_state": {"method": "r²SCAN", "program": "dft", "energy_above_hull_meV_per_atom": 77, "band_gap_eV": 0.85, "magnetic_order": "none"}, "notes_on_the_results": {"notes": ["With 2% less and more volume (steps of 0.02 in ln V), and the shape and atoms relaxed, the pressure changes by +1.40 and −1.27 GPa, which is a bulk modulus of 66.8 GPa. Each 1% of volume changes a by 0.33%, b by 0.35% and c by 0.33%, and the angles too.", "The r²SCAN gap changes by +13 meV when squeezed and by −10 meV when stretched, so dE/d ln V is −0.58 eV and dE/dP is 8.7 meV per GPa.", "The least direct gap changes by +19 meV when squeezed and by −17 meV when stretched, so its dE/d ln V is −0.90 eV and its dE/dP is 13.5 meV per GPa.", "A slope of under 1 eV in the volume is within the method's error, so even its sign is unsure.", "The remaining notes are on the crystal's structure and ground state.", "At its size, the gap in r²SCAN is typically 20 to 40% too narrow, by our tests, and can be under half the real one."]}, "run_times": {"this_property": ["r²SCAN relaxation in a fixed cell, 7 runs (13 atoms, 180 k-points): from 8 s (4 steps) to 13 s (5 steps) on 16 vCPUs (AMD EPYC), summing to 72 s.", "r²SCAN single point with band energies, 3 runs (13 atoms, 100 k-points): from 5 s (bands at 56 k-points) to 11 s (bands at 63 k-points) on 16 vCPUs, summing to 21 s.", "Together these used 25 vCPU-minutes."]}}